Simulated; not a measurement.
{"formula": "PrPtSb", "space_group": "P6_3mc", "property": "electric field gradients and quadrupole couplings", "method": {"name": "r²SCAN", "program": "our DFT code", "known_error": "These runs use's own PAW data, which differ from the ground state's."}, "notes": ["The gradients are for atoms at rest. Vzz is the tensor's principal value of largest size. A coupling is the size of eQVzz/h, for the isotope's tabulated quadrupole moment Q (Stone, IAEA, INDC(NDS)-0833, 2021).", "Spin–orbit coupling is left out, which can move the gradients at and beside Pt and Sb. In our tests it moved some heavy elements' by next to nothing, and Bi's in Bi₂Se₃ by over half.", "We haven't compared a gradient at Pt with measurement, so the known error doesn't cover it.", "In our tests on five metals of lanthanides with 4f in the core, each relaxed in both codes, our DFT code's and VASP's gradients at atoms other than the lanthanide and Pt differed by up to a quarter, and small ones and their asymmetries by more.", "Any hyperfine field from the 4f moments of Pr is left out.", "The remaining notes are on the crystal's structure and ground state.", "A real form can lie above another if it is made at high pressure or temperature. DFT can also misrank two forms, as r²SCAN puts rutile above anatase, and hcp Co above bcc.", "Pr is calculated as trivalent, with its 4f electrons held in the core, so their moment and levels are left out. Its PAW file is pslibrary's, regenerated with an added f projector that was set by agreement with VASP.", "The ground state's values with spin–orbit coupling are our DFT code's without it, plus the changes that VASP finds in r²SCAN, since our DFT code can't add it with our PAW files that hold 4f electrons in the core."], "caution": "Some of these results are doubtful; see the notes after them.", "structure": {"cell": {"a": 4.549, "c": 8.32}, "sites": [["Pr", "2a", 0, 0, 0], ["Pt", "2b", "1/3", "2/3", 0.2167], ["Sb", "2b", "1/3", "2/3", 0.7588]], "relaxed_in": "r²SCAN", "starting_structure": "a calculated one from the Materials Project"}, "values": {"sites": {"Pr": {"Vzz_1e21_V_per_m2": null}, "Pt": {"Vzz_1e21_V_per_m2": 29.2, "asymmetry": 0.0, "Vzz_axis": "along c"}, "Sb": {"Vzz_1e21_V_per_m2": -7.26, "asymmetry": 0.0, "isotope": "121Sb", "quadrupole_coupling_size_MHz": 95.4, "highest_NQR_line_MHz": 28.6}}}, "ground_state": {"method": "r²SCAN", "program": "our DFT code", "energy_above_hull_meV_per_atom": 11, "magnetic_order_without_4f_moments": "none"}, "notes_on_the_results": {"notes": ["In 10²¹ V/m², Vzz comes out as −0.4 (asymmetry 0.00) at Pr. That isn't given as a value, since the 4f electrons are frozen as a round shell, which leaves out their own gradient.", "By Löwdin's projections in our DFT code, Pt's d orbitals hold 9.14 electrons, and dxy + dx²−y² − (dxz + dyz)/2 − dz² is −0.11, with z along the axis of Vzz. These counts move charge from anions to cations, so they compare only between sites with like neighbours, and to about 0.03 electron. A positive imbalance makes Vzz more positive, but uneven p orbitals, which aren't counted, often outweigh it.", "The gradient at Pt is what is left of large parts that cancel.", "At Sb, a coarser mesh of k-points may change the gradient by up to a quarter, or by 0.04 × 10²¹ V/m² where it is small.", "The remaining notes are on the crystal's structure and ground state.", "The crystal lies 11 meV per atom above another structure of this formula, one built by analogy with a form of GdPtSb, in space group F-43m."]}, "run_times": {"this_property": ["Our DFT code, r²SCAN single point with electric field gradients (6 atoms, 3,240 k-points): 2.5 min on 4 vCPUs (Intel Xeon).", "Our DFT code, r²SCAN single point with electric field gradients on a coarser k-mesh as a check (6 atoms, 1,568 k-points): 38 s on 4 vCPUs (Intel Xeon).", "Our DFT code, r²SCAN single point (6 atoms, 726 k-points): 26 s on 4 vCPUs (AMD EPYC).", "Together these used 14 vCPU-minutes."]}}